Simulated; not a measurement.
{"material": "amorphous SiO₂/largely crystalline HfO₂ with an oxide layer of 50% Pr and 50% Zr", "family": "dipole layers between amorphous silica and largely crystalline hafnia", "design": {"dopant": "Zr", "codopant": "Pr", "share": 50}, "added_cations_1e14_per_cm2": {"Pr": 3.63, "Zr": 3.63}, "method": "Learned potentials made this structure. NEP89 quenched the two films, and PET-MAD relaxed them, and then, with every mass set to 25 u, melted the middle of the stack at 5000 K, held it at 3200 K for 4.5 ps, cooled it to 1400 K in 9 ps and then to 100 K, and relaxed it. r²SCAN in our DFT code at 500 eV (PAW, Γ point, dipole correction) then relaxed it for up to 12 steps, towards 0.12 eV/Å. Atoms tagged 0 stayed where the potentials put them, and those tagged 2 moved as one body. The undoped stacks' and crystalline oxides' values were calculated beforehand in our DFT code, with the same PAW files. A threshold shift is the vacuum step of a blank, which is the same stack with a layer of HfO₂, less this stack's. The learned potential is poor for open 4f shells, so it melted La in place of Pr, and only the DFT relaxation tells the two apart. There Pr is trivalent, with its 4f electrons held in the core, so their levels are left out of the gap.", "check_against_measurements": "This method missed its check: for six elements, differences between mean shifts were 0.32 V off, where 0.25 was allowed and predicting no change gives 0.44. That supports a large change's direction, and not its size. The other quantities are unchecked. No measured shift was compared for Pr. No measured shift was compared for Zr.", "limits": "There is no silicon channel, gate metal or fixed charge, and the layer was put at the interface by hand. The potentials have no explicit long-range electrostatics. PET-MAD's energies favour large dipoles more than r²SCAN's do, so it probably exaggerates differences between layers. The slab's free faces can set its gap. The melt's height is fixed by an assumed volume for each oxide, which the added thickness mostly repeats.", "note": "This is one small glass. Its step scatters from glass to glass by 0.6 to 1.2 V, depending on the layer, so only the mean of many is a prediction. A state's shares are as our DFT code divides it among the atoms, and another division would give other shares.", "caution": "Some of these results are doubtful; see the notes after them.", "zero_of_the_shifts": "The blank only adds HfO₂ to HfO₂, which should shift nothing, yet its vacuum step lies 0.26 ± 0.05 V from that of the stack with no layer, for an unknown cause. So the zero of these shifts is unsure by about that much, and those from the blank were mostly more negative than the measured ones.", "threshold_shift_of_all_cells_V": {"mean": -0.477, "standard_error": 0.066, "cells": 127, "mean_from_the_stack_with_no_layer": -0.214}, "r2SCAN": {"vacuum_step_hafnia_less_silica_eV": -1.252, "slab_gap_eV": 3.83, "highest_filled_state_shares": {"O": 0.95, "Si": 0.04, "Hf": 0.0, "Pr": 0.0, "Zr": 0.01}, "lowest_empty_state_shares": {"O": 0.4, "Si": 0.01, "Hf": 0.11, "Pr": 0.17, "Zr": 0.3}, "threshold_shift_V": 0.236, "largest_force_left_eV_per_angstrom": 0.056, "dopants": {"Pr": {"effective_coordination_number": 5.14, "oxygen_bond_angstrom": 2.407, "share_of_its_oxygens_on_Si": 0.57, "share_of_its_oxygens_on_Hf": 0.38}, "Zr": {"effective_coordination_number": 4.45, "oxygen_bond_angstrom": 2.031, "share_of_its_oxygens_on_Si": 0.42, "share_of_its_oxygens_on_Hf": 0.53}}, "Si_O_Si_bridges": 41, "oxygens_on_one_Si": 14, "O_O_bonds": 0}, "structure_from_the_learned_potentials": {"cell_angstrom": [10.5, 10.5, 30.0], "elements": "O Si O O O Si Si Si Si O O Si O O O O Si O O O O O O Si O Si O O O O O Si O O O O Si O O Si O O Si O Si Si O O O Si Si Si Si O Si Si O Si O O O Si Si O O O O O O O O O O Hf O O O Hf Hf Hf O O O Hf O O O O Hf Hf Hf Hf O Hf Hf O O O O O Hf Hf O O O Hf Hf Hf O O O O O O O Hf O O O O O O O Hf O O Hf Hf Hf O O Hf O O O O Hf O O O O O O Hf O Pr Pr O O O O O Pr Pr O Zr O Zr O O Zr O Zr O O O", "tags": "1001110111111100000110001101011101111010101110000101000111010000011100012222111221212111111121221122212122212222111211122112121221112211221122121111111111111111111111", "positions_angstrom": [[7.177, 10.42, 11.506], [4.524, 10.298, 6.152], [1.972, 4.996, 6.698], [3.134, 10.303, 10.119], [2.128, 4.714, 11.272], [5.111, 2.663, 12.112], [3.104, 3.962, 7.268], [9.329, 6.533, 12.299], [8.442, 1.507, 14.148], [0.738, 8.411, 10.813], [7.348, 0.475, 14.762], [3.743, 8.943, 13.483], [2.468, 2.455, 9.963], [7.51, 2.462, 10.286], [4.598, 0.019, 7.79], [3.506, 0.895, 5.489], [0.924, 6.164, 7.163], [7.426, 4.479, 6.545], [9.435, 8.549, 8.862], [0.821, 3.829, 14.711], [9.922, 1.198, 14.822], [1.912, 10.171, 7.094], [0.801, 6.593, 8.732], [9.848, 1.529, 6.496], [0.439, 6.613, 12.742], [7.253, 4.691, 12.68], [3.828, 8.836, 5.928], [10.398, 2.875, 11.126], [4.62, 3.964, 6.601], [6.666, 5.581, 13.883], [2.65, 2.019, 15.335], [10.373, 7.51, 9.727], [3.237, 8.404, 8.447], [8.732, 1.521, 12.56], [7.263, 7.08, 18.71], [5.969, 9.342, 16.646], [5.602, 10.169, 11.365], [7.57, 10.186, 7.745], [8.429, 7.634, 12.98], [2.565, 8.672, 6.972], [0.518, 9.189, 13.434], [9.697, 3.078, 6.903], [8.115, 1.186, 11.104], [3.124, 10.419, 13.908], [2.978, 1.552, 13.814], [2.15, 1.126, 6.372], [9.974, 0.565, 7.81], [9.91, 5.659, 6.779], [6.497, 2.114, 7.132], [3.084, 3.887, 10.226], [7.138, 0.727, 6.562], [1.105, 8.108, 12.412], [8.919, 4.444, 7.251], [8.658, 4.427, 8.87], [4.135, 9.626, 9.075], [7.353, 4.043, 9.781], [5.448, 9.311, 9.993], [2.095, 3.513, 15.72], [6.092, 4.233, 8.747], [5.139, 9.283, 12.676], [2.488, 2.455, 7.268], [8.942, 10.105, 8.628], [6.124, 3.7, 7.204], [1.508, 7.546, 6.489], [8.492, 1.073, 5.717], [7.11, 5.014, 11.06], [9.115, 0.377, 10.079], [9.411, 6.604, 10.661], [3.309, 4.565, 8.734], [6.03, 0.002, 5.616], [0.724, 1.404, 5.639], [4.499, 3.739, 11.085], [3.616, 2.77, 22.693], [5.366, 3.887, 22.974], [0.12, 5.297, 22.492], [5.36, 5.258, 24.443], [3.647, 3.69, 18.894], [7.048, 0.12, 20.443], [7.039, 5.734, 20.375], [7.119, 1.304, 24.084], [7.117, 0.047, 22.502], [5.362, 4.177, 20.845], [1.865, 0.008, 24.456], [3.563, 5.403, 20.214], [7.114, 8.021, 22.685], [3.092, 4.766, 15.736], [7.284, 9.684, 18.661], [8.902, 9.802, 20.812], [1.76, 7.926, 18.847], [1.659, 2.969, 19.217], [3.644, 10.292, 20.368], [7.232, 0.436, 16.88], [3.605, 5.298, 22.493], [8.845, 3.213, 19.008], [8.87, 3.886, 22.977], [8.863, 5.26, 24.444], [1.819, 9.264, 20.787], [5.476, 9.287, 20.816], [8.872, 0.008, 24.454], [5.367, 0.009, 24.457], [5.364, 9.139, 22.984], [5.596, 8.197, 18.379], [3.614, 0.046, 22.5], [5.074, 1.167, 20.077], [0.119, 2.771, 22.695], [3.61, 6.549, 24.078], [1.867, 3.888, 22.981], [0.223, 0.04, 20.257], [0.118, 0.048, 22.496], [0.113, 8.022, 22.688], [5.37, 2.451, 24.504], [1.859, 7.701, 24.508], [0.121, 4.322, 19.089], [5.168, 6.644, 19.991], [10.336, 1.901, 19.7], [3.618, 1.301, 24.084], [1.861, 8.027, 16.67], [10.437, 6.961, 18.632], [5.25, 6.79, 16.913], [1.869, 2.45, 24.511], [5.365, 7.698, 24.506], [8.888, 9.451, 16.424], [6.971, 4.359, 18.794], [7.112, 6.551, 24.073], [6.058, 1.992, 17.374], [7.109, 5.297, 22.488], [5.535, 2.86, 19.144], [8.865, 9.139, 22.98], [0.119, 1.3, 24.084], [8.967, 4.954, 12.746], [1.982, 4.023, 20.88], [10.406, 5.772, 20.45], [7.121, 2.772, 22.69], [8.86, 7.701, 24.505], [0.281, 9.5, 18.54], [8.758, 4.223, 20.821], [1.863, 9.139, 22.981], [3.612, 8.022, 22.694], [2.983, 6.314, 18.294], [3.678, 8.984, 18.806], [1.863, 5.259, 24.455], [8.868, 2.451, 24.511], [8.745, 6.776, 20.733], [0.113, 6.553, 24.078], [6.542, 3.201, 12.698], [7.003, 8.257, 14.652], [1.241, 0.849, 10.665], [4.29, 2.415, 13.482], [4.104, 7.994, 14.725], [1.797, 1.998, 12.806], [2.227, 1.105, 19.763], [1.308, 3.098, 17.105], [6.982, 5.04, 16.306], [0.535, 9.792, 15.638], [8.218, 3.018, 14.785], [9.843, 2.942, 16.063], [8.201, 6.974, 16.256], [3.345, 6.698, 16.304], [7.443, 1.953, 19.822], [8.957, 4.298, 17.151], [0.73, 3.873, 12.401], [5.064, 1.197, 11.417], [8.865, 8.022, 17.917], [2.721, 8.139, 12.518], [1.827, 6.623, 20.477], [8.931, 1.684, 17.395]]}, "structure_after_r2SCAN": {"cell_angstrom": [10.5, 10.5, 30.0], "elements": "O Si O O O Si Si Si Si O O Si O O O O Si O O O O O O Si O Si O O O O O Si O O O O Si O O Si O O Si O Si Si O O O Si Si Si Si O Si Si O Si O O O Si Si O O O O O O O O O O Hf O O O Hf Hf Hf O O O Hf O O O O Hf Hf Hf Hf O Hf Hf O O O O O Hf Hf O O O Hf Hf Hf O O O O O O O Hf O O O O O O O Hf O O Hf Hf Hf O O Hf O O O O Hf O O O O O O Hf O Pr Pr O O O O O Pr Pr O Zr O Zr O O Zr O Zr O O O", "tags": "1001110111111100000110001101011101111010101110000101000111010000011100012222111221212111111121221122212122212222111211122112121221112211221122121111111111111111111111", "positions_angstrom": [[7.207, 10.422, 11.448], [4.524, 10.298, 6.152], [1.972, 4.996, 6.698], [3.163, 10.265, 10.164], [2.122, 4.684, 11.239], [5.112, 2.643, 12.054], [3.104, 3.962, 7.268], [9.322, 6.521, 12.259], [8.437, 1.519, 14.036], [0.723, 8.424, 10.781], [7.324, 0.491, 14.598], [3.766, 8.897, 13.346], [2.51, 2.422, 9.925], [7.505, 2.452, 10.223], [4.598, 0.019, 7.79], [3.506, 0.895, 5.489], [0.924, 6.164, 7.163], [7.426, 4.479, 6.545], [9.435, 8.549, 8.862], [0.84, 3.81, 14.553], [9.909, 1.21, 14.708], [1.912, 10.171, 7.094], [0.801, 6.593, 8.732], [9.848, 1.529, 6.496], [0.434, 6.601, 12.692], [7.246, 4.674, 12.63], [3.828, 8.836, 5.928], [10.399, 2.854, 10.968], [4.62, 3.964, 6.601], [6.625, 5.576, 13.805], [2.598, 1.935, 15.209], [10.365, 7.502, 9.71], [3.237, 8.404, 8.447], [8.765, 1.564, 12.465], [7.213, 7.126, 18.546], [5.913, 9.374, 16.461], [5.635, 10.164, 11.288], [7.57, 10.186, 7.745], [8.413, 7.625, 12.899], [2.565, 8.672, 6.972], [0.569, 9.174, 13.384], [9.697, 3.078, 6.903], [8.125, 1.193, 11.04], [3.139, 10.359, 13.784], [2.953, 1.48, 13.69], [2.15, 1.126, 6.372], [9.974, 0.565, 7.81], [9.91, 5.659, 6.779], [6.497, 2.114, 7.132], [3.093, 3.859, 10.203], [7.138, 0.727, 6.562], [1.114, 8.084, 12.362], [8.919, 4.444, 7.251], [8.658, 4.427, 8.87], [4.135, 9.626, 9.075], [7.352, 4.038, 9.757], [5.484, 9.297, 9.926], [2.104, 3.464, 15.558], [6.092, 4.233, 8.747], [5.169, 9.253, 12.574], [2.488, 2.455, 7.268], [8.942, 10.105, 8.628], [6.124, 3.7, 7.204], [1.508, 7.546, 6.489], [8.492, 1.073, 5.717], [7.103, 5.013, 11.027], [9.155, 0.373, 10.064], [9.423, 6.566, 10.624], [3.309, 4.565, 8.734], [6.03, 0.002, 5.616], [0.724, 1.404, 5.639], [4.508, 3.74, 11.054], [3.604, 2.813, 22.463], [5.354, 3.93, 22.744], [0.108, 5.34, 22.262], [5.348, 5.301, 24.213], [3.629, 3.702, 18.678], [7.026, 0.137, 20.215], [7.018, 5.757, 20.159], [7.107, 1.347, 23.854], [7.105, 0.09, 22.272], [5.347, 4.189, 20.621], [1.853, 0.051, 24.226], [3.554, 5.418, 19.992], [7.102, 8.064, 22.455], [3.139, 4.684, 15.572], [7.263, 9.708, 18.442], [8.894, 9.816, 20.569], [1.766, 7.931, 18.603], [1.643, 2.976, 19.03], [3.621, 10.303, 20.141], [7.21, 0.449, 16.684], [3.593, 5.341, 22.263], [8.826, 3.216, 18.825], [8.858, 3.929, 22.747], [8.851, 5.304, 24.214], [1.801, 9.278, 20.563], [5.457, 9.309, 20.591], [8.86, 0.051, 24.224], [5.355, 0.052, 24.227], [5.352, 9.182, 22.754], [5.568, 8.214, 18.172], [3.601, 0.089, 22.27], [5.053, 1.158, 19.806], [0.107, 2.814, 22.465], [3.598, 6.592, 23.848], [1.855, 3.931, 22.751], [0.216, 0.048, 20.013], [0.106, 0.091, 22.266], [0.101, 8.065, 22.458], [5.358, 2.494, 24.274], [1.847, 7.744, 24.278], [0.114, 4.329, 18.881], [5.14, 6.666, 19.813], [10.322, 1.921, 19.521], [3.606, 1.344, 23.854], [1.896, 8.004, 16.433], [10.441, 6.986, 18.407], [5.277, 6.757, 16.704], [1.857, 2.494, 24.281], [5.352, 7.741, 24.276], [8.842, 9.428, 16.239], [6.942, 4.384, 18.578], [7.1, 6.594, 23.843], [6.082, 2.074, 17.139], [7.097, 5.34, 22.258], [5.513, 2.873, 18.926], [8.853, 9.182, 22.75], [0.107, 1.343, 23.854], [8.957, 4.935, 12.698], [1.973, 4.054, 20.664], [10.41, 5.791, 20.219], [7.109, 2.815, 22.46], [8.848, 7.744, 24.275], [0.334, 9.542, 18.267], [8.741, 4.251, 20.606], [1.85, 9.182, 22.751], [3.6, 8.065, 22.464], [3.018, 6.328, 18.075], [3.656, 9.013, 18.575], [1.851, 5.302, 24.224], [8.856, 2.494, 24.281], [8.745, 6.788, 20.486], [0.101, 6.596, 23.848], [6.535, 3.185, 12.65], [6.887, 8.152, 14.545], [1.211, 0.826, 10.6], [4.26, 2.366, 13.4], [4.192, 7.936, 14.558], [1.764, 1.917, 12.689], [2.201, 1.11, 19.548], [1.302, 3.086, 16.938], [6.932, 4.932, 16.136], [0.523, 9.813, 15.578], [8.203, 3.037, 14.658], [9.848, 2.958, 15.912], [8.144, 6.916, 16.12], [3.365, 6.649, 16.093], [7.405, 1.983, 19.642], [8.953, 4.296, 16.983], [0.687, 3.842, 12.281], [5.103, 1.193, 11.336], [8.824, 7.988, 17.71], [2.733, 8.069, 12.418], [1.83, 6.647, 20.238], [8.918, 1.684, 17.232]]}, "notes_on_the_results": {"known_limit": "Where our DFT code holds a lanthanide's 4f shell in the core, it uses pslibrary's PAW files with an added f projector. That projector was set by agreement with VASP, so a repeat in VASP isn't wholly independent. "}, "run_times": ["melt and quench of 2 cells with the learned potential PET-MAD, 64 runs (166 atoms): 2,256 to 5,454 s each on 4 vCPUs (AMD EPYC, Intel Xeon).", "r²SCAN relaxation in our DFT code, 128 runs (166 atoms): 138 to 1,035 s each on 16 vCPUs (AMD EPYC, Intel Xeon).", "HSE06 single point in our DFT code, 4 runs (166 atoms): 427 to 1,024 s each on 16 vCPUs (AMD EPYC, Intel Xeon)."]}